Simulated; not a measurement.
{"material": "Pm-3n W(100) on Fm-3m Co(100)", "family": "joints between two conductors", "design": {"substrate": "Co Fm-3m", "film": "W Pm-3n", "fit": 1}, "method": "One abrupt interface between two stoichiometric slabs in vacuum, at 0 K, with the film strained to the substrate. Indices are on the axes of each space group's standard setting. Each crystal was relaxed beforehand in r²SCAN+rVV10 in VASP. The learned potential PET-MAD ranked its faces and endings, and with D3 chose the arrangement, and but for magnetic metals and some other magnets set the film's thinning and inner displacements and each slab's far face, which DFT holds as they are. r²SCAN+rVV10 in our DFT code (PAW, 480 eV, dipole correction) relaxed up to 6 Å on each side of the interface, and the same atoms of each slab alone, for up to three pairs of endings. The values are those of the pair with the highest work of separation less the cost of its two cuts, which is the potential's less what the bare slabs gain in DFT.", "check_against_measurements": {"summary": "The works were compared with published values for 30 pairs. The 6 pairs of solid elements, whose values rest on estimated surface energies, were 0.27 J/m² off (root mean square), but the 24 of a metal on a carbide, nitride or boride, mostly measured as liquid drops and then raised by 28% (the median by which the solid metals' calculated surface energies exceed their liquids' measured surface tensions), were 1.3 J/m² too high on average, and their differences hardly beat predicting none (1.15 against 1.26 J/m²). The work functions of 41 faces, nearly all of elements, were 0.31 eV off, and 0.11 eV too low on average. Works between other compounds, and the distance, are unchecked. About a fifth of the library was added after this comparison: most of its magnets, ordered alloys and semimetals, every crystal of over 24 atoms, and those with Pr, Nd or a noble gas.", "properties": {"work of separation": {"bar": "missed, with an error in a change of 1.18 J/m², against a bar of 0.45 and 1.44 for predicting no change", "least_change_taken_as_resolved": "1.45 J/m²"}, "contact potential": {"bar": "missed, with an error in a change of 0.41 eV, against a bar of 0.30 and 0.82 for predicting no change", "least_change_taken_as_resolved": "0.45 eV"}}}, "warnings": ["Nothing tests whether the two crystals would react, or whether this interface could be grown. Other faces, endings or oxygen contents can give very different values."], "substrate": {"formula": "Co", "space_group": "Fm-3m", "lattice_lengths_A": [3.502, 3.502, 3.502], "face": "(100)", "cells_in_the_ending": 1, "outer_planes_before_relaxing": "Co, Co at 1.8 Å", "bare_work_function_eV": 4.45}, "film": {"formula": "W", "space_group": "Pm-3n", "lattice_lengths_A": [5.037, 5.037, 5.037], "face": "(100)", "cells_in_the_ending": 1, "outer_planes_before_relaxing": "W₃, W at 1.3 Å, W₃ at 2.5 Å", "note": "The lattice lengths are the unstrained crystal's, and the bare levels the strained film's.", "bare_work_function_eV": 5.22}, "fit": "1 cell of W(100) on 4 of Co(100), with [001] along [011], in 24.5 Å² and 48 atoms; the film is strained by −1.7% and −1.7% in the plane and +1.1% along its normal", "values": {"work_of_separation_J_per_m2": 5.65, "shortest_distance_across_A": 2.42, "contact_potential_eV": 0.76}, "standard_errors": {}, "definitions": {"work_of_separation_J_per_m2": "The energy to part the interface into two relaxed slabs, with the film still strained.", "shortest_distance_across_A": "The shortest distance between an atom of the substrate and one of the film.", "contact_potential_eV": "The film's work function less the substrate's, on the bare faces that join."}, "search": ["the learned potential PET-MAD, with D3's dispersion, relaxed 32 placings of 2 pairs of endings, and has a work of separation of 6.46 J/m² for this one", "W ends, before relaxing and in one cell of its face, in W₃, W at 1.3 Å, W₃ at 2.5 Å", "the potential has no spin, and was given Ni in place of Co", "in the search, ferromagnetic Co kept its bulk's structure throughout"], "other_endings": ["in the same DFT with W ending in W, W₃ at 1.3 Å, W at 2.5 Å, which ranks 1.13 J/m² behind: contact potential −0.08 eV and work of separation 4.48 J/m² (its joined cell's furthest atom, of W, moved 0.20 Å)"], "bonding": "shortest distance across 2.42 Å (W–Co, the film's atom first); contacts within 1.17 times their covalent radii and 0.7 Å of both atoms' shortest: W–Co 48.9 per nm² at 2.42–3.15 Å", "structure": {"cell_A": [[4.953, 0.0, 0.0], [0.0, 4.953, 0.0], [0.0, 0.0, 38.4]], "symbols": "Co Co Co Co Co Co Co Co Co Co Co Co Co Co Co Co Co Co Co Co Co Co Co Co Co Co Co Co W W W W W W W W W W W W W W W W W W W W", "substrate_atoms": 28, "positions_from_the_learned_potential_A": [[0.0, 0.0, 7.36], [1.24, 1.24, 9.11], [0.0, 0.0, 10.86], [1.24, 1.24, 12.61], [0.0, 0.0, 14.36], [1.24, 1.24, 16.11], [0.0, 0.0, 17.87], [0.0, 2.48, 7.36], [1.24, 3.71, 9.11], [0.0, 2.48, 10.86], [1.24, 3.71, 12.61], [0.0, 2.48, 14.36], [1.24, 3.71, 16.11], [0.0, 2.48, 17.87], [2.48, 0.0, 7.36], [3.71, 1.24, 9.11], [2.48, 0.0, 10.86], [3.71, 1.24, 12.61], [2.48, 0.0, 14.36], [3.71, 1.24, 16.11], [2.48, 0.0, 17.87], [2.48, 2.48, 7.36], [3.71, 3.71, 9.11], [2.48, 2.48, 10.86], [3.71, 3.71, 12.61], [2.48, 2.48, 14.36], [3.71, 3.71, 16.11], [2.48, 2.48, 17.87], [2.49, 1.23, 31.04], [0.01, 1.24, 30.07], [1.24, 3.71, 29.83], [3.73, 3.71, 29.83], [2.48, 1.24, 28.64], [2.48, 3.71, 27.36], [0.0, 0.0, 27.38], [0.0, 2.47, 27.38], [2.48, 1.24, 26.08], [4.95, 1.24, 24.83], [1.24, 3.71, 24.83], [3.72, 3.71, 24.83], [2.48, 1.24, 23.51], [2.48, 3.71, 22.31], [4.95, 4.95, 22.32], [0.0, 2.47, 22.32], [2.48, 1.24, 20.86], [0.0, 1.24, 19.84], [1.25, 3.71, 19.85], [3.71, 3.71, 19.85]], "relaxed_positions_A": [[0.0, 0.0, 7.36], [1.24, 1.24, 9.11], [0.0, 0.0, 10.86], [1.24, 1.24, 12.61], [-0.0, -0.0, 14.37], [1.26, 1.24, 16.1], [-0.0, -0.04, 17.72], [0.0, 2.48, 7.36], [1.24, 3.71, 9.11], [0.0, 2.48, 10.86], [1.24, 3.71, 12.61], [-0.0, 2.48, 14.37], [1.28, 3.72, 16.1], [-0.0, 2.51, 17.72], [2.48, 0.0, 7.36], [3.71, 1.24, 9.11], [2.48, 0.0, 10.86], [3.71, 1.24, 12.61], [2.48, 0.0, 14.34], [3.69, 1.24, 16.1], [2.48, 0.05, 17.95], [2.48, 2.48, 7.36], [3.71, 3.71, 9.11], [2.48, 2.48, 10.86], [3.71, 3.71, 12.61], [2.48, 2.47, 14.34], [3.67, 3.72, 16.1], [2.48, 2.43, 17.95], [2.49, 1.24, 31.06], [0.01, 1.24, 30.08], [1.24, 3.72, 29.85], [3.73, 3.72, 29.85], [2.48, 1.24, 28.65], [2.48, 3.72, 27.37], [-0.0, 0.01, 27.4], [0.0, 2.47, 27.4], [2.48, 1.24, 26.1], [4.95, 1.24, 24.85], [1.24, 3.71, 24.85], [3.72, 3.72, 24.85], [2.48, 1.24, 23.51], [2.48, 3.72, 22.33], [4.95, 4.96, 22.32], [0.0, 2.47, 22.33], [2.48, 1.24, 20.87], [-0.0, 1.24, 19.78], [1.24, 3.72, 19.89], [3.72, 3.72, 19.89]], "largest_force_eV_per_A": 0.031}, "run_times": ["structure search with the learned potential PET-MAD and D3 (48 atoms): 74 s on 16 vCPUs (AMD EPYC).", "r²SCAN+rVV10 relaxation of a slab in our DFT code, 5 runs (20 to 48 atoms): 41 to 563 s each on 16 vCPUs (AMD EPYC).", "r²SCAN+rVV10 single point of a slab in our DFT code, 5 runs (20 to 48 atoms): 19 to 261 s each on 16 vCPUs (AMD EPYC, Intel Xeon)."]}